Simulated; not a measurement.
{"formula": "La8S11", "space_group": "Cmcm", "property": "relaxed structure and formation energy", "method": {"name": "r²SCAN+rVV10", "program": "dft"}, "notes": ["A learned potential took the relaxation's first steps, and DFT finished it. No distortion of lower symmetry was looked for, except any that an order of spins or orbitals brings, so the crystal may be unstable against one.", "The hull is built from a list of measured and predicted phases of these elements, in the same method. Most of those were relaxed by a learned potential and then loosely by DFT, which in a few left the potential's cell as it was.", "The states at the Fermi level are averaged over about 0.1 eV.", "A label such as La1 counts that element's sites, in the structure's order.", "The formation energy is relative to double hcp La and orthorhombic S₈.", "Our list of phases has no other structure of this formula, so none was compared."], "values": {"formation_energy_eV_per_atom": -2.486, "energy_above_hull_meV_per_atom": 37, "cohesive_energy_eV_per_atom": 6.05, "band_gap_eV": 0.0, "states_at_fermi_level_per_eV_per_atom": 0.14, "unenhanced_sommerfeld_coefficient_mJ_per_K2_per_mol_of_atoms": 0.32, "density_g_per_cm3": 4.78, "volume_Å3_per_atom": 26.77, "magnetic_order": "none", "dimensions_of_bonding": 3, "is_polar": false, "nearest_neighbours_Å": {"La–S": 2.81}, "neighbours": {"La1, La3 and La4": "6 S at 2.81 to 2.95 Å [LaS₆ octahedron, angles 82 to 99°]", "La2": "8 S (2 at 2.86, 4 at 3.03 and 2 at 3.43 Å)", "La5": "7 S at 2.90 to 3.08 Å", "S1": "4 La (2 at 2.81 and 2 at 2.86 Å)", "S2": "4 La (1 at 2.82, 1 at 2.83 and 2 at 2.90 Å)", "S3 and S5": "5 La at 2.91 to 3.03 Å", "S4": "5 La (2 at 2.94, 1 at 2.95 and 2 at 3.08 Å)", "S6": "5 La (2 at 2.86, 2 at 2.87 and 1 at 3.43 Å)"}, "lowest_mixture_of_other_formulas": [{"formula": "La2S3", "space_group": "Pnma", "share_of_atoms": 0.789, "formation_energy_eV_per_atom": -2.538, "structure_is_from": "the Materials Project"}, {"formula": "LaS", "space_group": "Fm-3m", "share_of_atoms": 0.21, "formation_energy_eV_per_atom": -2.466, "structure_is_from": "the Materials Project"}], "energy_above_that_mixture_meV_per_atom": 37}, "structure": {"cell": {"a": 4.039, "b": 13.753, "c": 36.628}, "sites": [["La", "4a", 0, 0, 0], ["La", "4c", 0, 0.4926, 0.25], ["La", "8f", 0, 0.0202, 0.6329], ["La", "8f", 0, 0.2395, 0.183], ["La", "8f", 0, 0.2578, 0.5583], ["S", "4c", 0, 0.14, 0.25], ["S", "8f", 0, 0.0937, 0.0689], ["S", "8f", 0, 0.1168, 0.7038], ["S", "8f", 0, 0.3358, 0.1112], ["S", "8f", 0, 0.3533, 0.0158], ["S", "8f", 0, 0.4011, 0.6654]], "relaxed_in": "r²SCAN+rVV10", "before_relaxation": {"source": "a guess, made by putting other elements into another crystal's structure, and relaxing or resizing it with learned potentials", "space_group": "Cmcm", "cell": {"a": 4.074, "b": 13.79, "c": 36.885}, "sites": [["La", "4a", 0, 0, 0], ["La", "4c", 0, 0.4941, 0.25], ["La", "8f", 0, 0.0238, 0.6328], ["La", "8f", 0, 0.2409, 0.1833], ["La", "8f", 0, 0.2592, 0.5588], ["S", "4c", 0, 0.1403, 0.25], ["S", "8f", 0, 0.0927, 0.069], ["S", "8f", 0, 0.1175, 0.7037], ["S", "8f", 0, 0.3349, 0.1111], ["S", "8f", 0, 0.3535, 0.0151], ["S", "8f", 0, 0.402, 0.6659]]}}, "notes_on_the_results": {"notes": ["Through its 6 to 8 S, each La shares faces with 0 to 2 La, edges with 6 to 10 La, and corners with 4 to 8 La.", "The relaxed crystal is itself among the listed phases, one built by analogy with a form of Tm₈S₁₁.", "No lower state came from starting with parallel spins.", "Its Fermi level lies about 1.1 eV above a gap of about 1.5 eV, with 4 electrons between them for every 38 atoms."], "on_the_method": {"known_error": "On compounds with a large volume per atom in our tests, it missed measured formation enthalpies by 0.06 eV per atom and volumes by 1.7% on average. Its competing phases and elements may have used any of our builds. Put on one zero, their energies agreed within 0.13 meV per atom in nine of ten, but about one magnetic run in fifty ended in another state."}}, "run_times": {"relaxation_and_ground_state": ["The learned potential PET-MAD, first guess at the structure, which DFT may not use (38 atoms): 15 s on 4 vCPUs (AMD EPYC).", "r²SCAN+rVV10 single point, 5 runs (38 atoms): from 10 s (40 k-points, light settings) to 33 s (96 k-points) on 16 vCPUs (Intel Xeon), summing to 1.9 min.", "r²SCAN+rVV10 relaxation (38 atoms, 45 k-points, 5 steps): 27 s on 16 vCPUs (AMD EPYC).", "r²SCAN+rVV10 single point with band energies (38 atoms, 60 k-points, bands at 83 k-points): 84 s on 16 vCPUs (Intel Xeon).", "Together these used 61 vCPU-minutes."]}}